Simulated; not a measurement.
{"formula": "La2Ir3ZnGe4", "space_group": "P-4m2", "property": "Bader charges", "method": {"name": "r²SCAN, with Bader's analysis of the density", "program": "our DFT code", "known_error": "In our tests on over 100 crystals, our DFT code's and VASP's mean charges of an element differed by 0.01 e in the median, and by about 0.3 e at most, in perchlorates, where our DFT code's match a calculation with all the electrons."}, "notes": ["Sites are numbered by element in the order of the structure's list, and are given only where an element's atoms differ by 0.05 e or more.", "A Bader charge is not an oxidation state: in a salt it's usually smaller, and in an alloy it also counts how the atoms share the space.", "Our own script averages the atoms' charges, and gives any maximum of the density on a bond between two like atoms of a non-metal or metalloid to those atoms.", "Electrons between the atoms, as in an electride, count as an atom's unless the density has a maximum there.", "The values leave out spin–orbit coupling."], "structure": {"cell": {"a": 4.326, "c": 10.166}, "sites": [["La", "2g", 0, 0.5, 0.2559], ["Ir", "1a", 0, 0, 0], ["Ir", "2g", 0, 0.5, 0.6221], ["Zn", "1b", 0.5, 0.5, 0], ["Ge", "1c", 0.5, 0.5, 0.5], ["Ge", "1d", 0, 0, 0.5], ["Ge", "2g", 0, 0.5, 0.864]], "relaxed_in": "r²SCAN", "starting_structure": "a calculated one from the Alexandria database"}, "values": {"mean_charges_e": {"La": 1.61, "Ir": -1.23, "Zn": 0.21, "Ge": 0.07}, "charges_of_unlike_sites_e": {"Ir1": -1.1, "Ir2": -1.3, "Ge1": 0.29, "Ge2": 0.28, "Ge3": -0.15}, "mean_basin_volumes_Å3": {"La": 20.8, "Ir": 23.1, "Zn": 14.5, "Ge": 16.2}}, "ground_state": {"method": "r²SCAN", "program": "our DFT code", "energy_above_hull_meV_per_atom": 52, "magnetic_order": "none"}, "run_times": {"this_property": ["Our DFT code, r²SCAN single point with Bader charges (10 atoms, 486 k-points): 54 s on 4 vCPUs (AMD EPYC)."]}}